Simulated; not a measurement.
{"material": "amorphous Sn₄₂Mg₃₀Zr₂₀Zn₈ oxide", "nominal_atomic_percent": {"Mg": 11.45, "O": 61.83, "Sn": 16.03, "Zn": 3.05, "Zr": 7.63}, "how_its_cells_were_made": "The learned potential PET-MAD-S 1.6 cooled 6 melts of about 100 atoms (starting temperature 3300 to 3700 K) at 72 to 240 K/ps, with its pressure corrected to DFT's, to 45% of their starting temperature, and then to 300 K in a few ps. VASP, in r²SCAN+rVV10 without spin, then relaxed each glass's atoms and volume at 0 K. Springs kept the hot anions from pairing. So fast a quench leaves more disorder than a real glass has, and the composition may really crystallise or unmix.", "cell": "Number 6 of 6. One cell's values scatter about the glass's.", "atoms_in_the_cell": {"Mg": 12, "O": 63, "Sn": 16, "Zn": 3, "Zr": 8}, "structure": {"method": "A learned potential's quench, last relaxed in r²SCAN+rVV10 by our DFT code.", "cubic_cell_side_angstrom": 10.744, "positions_angstrom": {"Mg": [[4.66, 2.4, 2.51], [2.3, 6.89, 3.18], [7.68, 3.2, 1.61], [5.54, 6.61, 5.19], [5.7, 3.06, 10.18], [7.63, 5.62, 10.14], [5.62, 8.83, 3.31], [6.45, 8.38, 9.79], [5.27, 3.6, 4.98], [10.32, 1.1, 3.99], [0.43, 1.37, 0.45], [8.51, 6.57, 3.58]], "O": [[3.15, 6.01, 10.1], [4.28, 1.0, 9.6], [10.65, 3.01, 4.61], [2.36, 8.27, 9.61], [1.78, 1.51, 9.67], [8.5, 1.41, 0.98], [1.29, 5.12, 2.56], [7.13, 3.05, 5.57], [3.85, 3.59, 10.0], [10.19, 0.02, 5.66], [7.71, 4.75, 8.38], [10.46, 5.43, 8.09], [3.48, 6.94, 4.8], [5.71, 4.02, 3.12], [1.2, 5.48, 5.29], [1.34, 8.48, 6.39], [6.51, 9.73, 1.71], [1.66, 1.13, 3.74], [4.91, 5.01, 6.14], [5.71, 7.12, 0.42], [3.79, 8.57, 2.48], [5.34, 8.62, 5.39], [0.91, 4.78, 10.53], [8.9, 8.2, 4.58], [4.25, 1.83, 7.07], [9.34, 9.72, 0.06], [2.06, 4.31, 7.69], [6.47, 6.89, 3.36], [1.5, 10.28, 0.95], [0.61, 10.08, 8.61], [4.93, 1.71, 4.4], [7.13, 10.07, 4.14], [6.86, 2.01, 8.88], [9.62, 2.65, 7.12], [8.28, 1.64, 3.52], [8.81, 10.54, 8.17], [0.03, 7.53, 10.03], [6.63, 10.42, 9.93], [1.11, 8.68, 3.48], [3.76, 5.86, 1.9], [9.4, 8.14, 7.08], [0.13, 2.82, 1.82], [2.95, 3.05, 1.9], [3.6, 9.98, 7.67], [9.26, 5.17, 5.73], [7.13, 6.92, 6.25], [9.0, 4.4, 0.14], [3.02, 6.89, 7.47], [1.55, 1.73, 6.88], [6.22, 9.0, 7.9], [8.1, 7.35, 9.24], [5.95, 1.99, 1.08], [2.89, 3.35, 4.86], [4.32, 9.41, 10.48], [3.18, 10.18, 4.88], [6.77, 0.31, 6.54], [10.03, 1.84, 9.53], [10.01, 10.22, 2.69], [3.99, 0.53, 2.14], [1.71, 7.45, 1.32], [8.64, 4.64, 2.82], [9.74, 6.91, 1.96], [6.48, 4.51, 0.51]], "Sn": [[5.76, 5.66, 1.95], [1.49, 3.22, 3.3], [8.16, 10.64, 2.29], [10.29, 4.92, 1.53], [2.72, 4.56, 0.67], [9.66, 8.81, 8.99], [2.51, 10.14, 2.83], [5.24, 0.19, 0.64], [8.29, 0.84, 9.84], [3.04, 1.36, 5.46], [3.33, 8.56, 6.18], [10.63, 8.84, 5.19], [10.52, 0.87, 7.54], [6.81, 1.2, 4.82], [8.6, 6.22, 7.37], [3.0, 5.39, 6.11]], "Zn": [[7.66, 3.08, 7.45], [10.04, 3.85, 9.36], [8.68, 3.69, 4.5]], "Zr": [[2.53, 10.24, 9.49], [2.97, 2.57, 8.54], [0.22, 4.14, 6.38], [1.55, 6.48, 8.99], [3.6, 7.67, 0.52], [0.05, 8.54, 1.32], [5.5, 0.15, 8.1], [7.28, 8.94, 6.11]]}}, "density": {"method": "The volume that VASP's r²SCAN+rVV10 gave after the learned potential's quench.", "known_error": "It was 4% from the measured density (root mean square) in 45 oxide glasses and dense films.", "g_per_cm3": 5.52}, "thermal_conductivity": {"method": "Calculated by the harmonic theory of Allen and Feldman, in r²SCAN+rVV10 without spin, by our plane-wave PAW DFT code. That relaxed the cell's atoms again at its volume, to 0.003 eV/Å, and found its force constants by perturbation theory, at 500 eV and Γ. They were interpolated to 4×4×4 wavevectors, with the long-ranged forces of the Born charges. A mode's diffusivity sums its couplings to the others by the heat flux, and we gave that sum's delta function a Gaussian's standard deviation of 1.1 meV, which is four spacings of the lower half of the modes. The modes have Bose–Einstein statistics, and the structure is frozen at every temperature. Anharmonicity, the long free paths of sound waves, any electrons' heat and a film's interfaces are left out.", "known_error": "It usually reads low, and it failed its check on films. For about 55 bulk oxide glasses at room temperature, it gave a median 0.8 of the measured value, and 0.65 to 1.1 for eight in ten. About a quarter of those were measured as diffusivities, which we multiplied by our own heat capacities. For 19 oxide and nitride films the median was 0.8 too, but that range was 0.5 to 1.6, and it predicted the changes between one laboratory's films no better than assuming none. In–Zn and In–Ga–Zn oxides read 0.45 to 0.75, and no oxide of Hf or Zr could be checked. Other temperatures are nearly unchecked, and the cold values can be much lower still, as Si₃N₄'s was at 100 K.", "at_300_k_w_per_m_k": 0.915, "along_x_y_and_z_at_300_k_w_per_m_k": [0.888, 0.964, 0.892], "by_temperature_w_per_m_k": {"100 K": 0.449, "150 K": 0.63, "200 K": 0.76, "250 K": 0.851, "300 K": 0.915, "400 K": 0.992, "500 K": 1.03, "600 K": 1.06}}, "dielectric_response": {"method": "Perturbation theory in r²SCAN+rVV10 by our DFT code, on a shifted 2×2×2 mesh, with the ions' part from the harmonic modes at Γ. One soft mode can dominate that part in a cell.", "known_error": "These weren't themselves checked against measurements. In 356 oxide cells both constants were a median 2% above those of a method in VASP, whose static constant erred by about 25% against measured oxides. That one was 1.6 to 1.8 times too high for five of nine films with much La or Zr, and only 0.4 to 0.6 of the four highest measured constants, those of Nb₂O₅, SrTa₂O₆, LaLuO₃ and a bismuth borate.", "electronic_dielectric_constant": 3.99, "static_dielectric_constant": 17.5, "mean_born_charges_e": {"Mg": 2.16, "O": -2.14, "Sn": 3.95, "Zn": 2.22, "Zr": 4.86}}, "notes_on_the_results": {"remarks": ["1 of the 6 melts showed Bragg peaks at first, and ended amorphous only when cooled again, faster."]}, "run_times": ["r²SCAN+rVV10 relaxation, perturbation theory with a field and Allen–Feldman sums in our DFT code (102 atoms): 702 s on 16 vCPUs (AMD EPYC)."]}